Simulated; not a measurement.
{"formula": "Fr2CuCl5", "space_group": "I4mm", "property": "Bader charges", "method": {"name": "r²SCAN+rVV10, with Bader's analysis of the density", "program": "our DFT code", "known_error": "In our tests on over 100 crystals, our DFT code's and VASP's mean charges of an element differed by 0.01 e in the median, and by about 0.3 e at most, in perchlorates, where our DFT code's match a calculation with all the electrons."}, "notes": ["Sites are numbered by element in the order of the structure's list, and are given only where an element's atoms differ by 0.05 e or more.", "A Bader charge is not an oxidation state: in a salt it's usually smaller, and in an alloy it also counts how the atoms share the space.", "Our own script averages the atoms' charges, and gives any maximum of the density on a bond between two like atoms of a non-metal or metalloid to those atoms.", "The values leave out spin–orbit coupling.", "The remaining notes are on the crystal's structure and ground state.", "Nearly all the compounds of Fr from which the hull is built are copies of like elements' compounds, so a missing competing phase is likelier than usual.", "r²SCAN binds monovalent Cu in halides too weakly against divalent Cu and the metal, by 0.3 to 0.5 eV for each Cu atom in our tests against measurement. So it makes the real CuCl, CuBr and CuI unstable, and halides with less Cu too stable."], "caution": "The crystal's structure or ground state is in some doubt; see the notes after the results.", "structure": {"cell": {"a": 7.157, "c": 10.221}, "sites": [["Fr", "4b", 0, 0.5, 0], ["Cu", "2a", 0, 0, 0.2258], ["Cl", "2a", 0, 0, 0.9706], ["Cl", "8c", 0.2168, 0.2168, 0.2525]], "relaxed_in": "r²SCAN+rVV10", "starting_structure": "a guess, made by putting other elements into another crystal's structure, with its cell estimated from like compounds, by learned potentials and a fit to DFT's volumes"}, "values": {"mean_charges_e": {"Fr": 0.88, "Cu": 1.01, "Cl": -0.56}, "charges_of_unlike_sites_e": {"Cl1": -0.69, "Cl2": -0.52}, "mean_basin_volumes_Å3": {"Fr": 40.4, "Cu": 11.4, "Cl": 30.6}}, "ground_state": {"method": "r²SCAN+rVV10", "program": "our DFT code", "energy_above_hull_meV_per_atom": 40, "magnetic_order": "none"}, "notes_on_the_results": {"notes": ["The basins leave out 6% of the cell, where the density is under 0.001 electrons per bohr³.", "The remaining notes are on the crystal's structure and ground state.", "In r²SCAN+rVV10, a gap as narrow as this crystal's is often half the real one, or less."]}, "run_times": {"this_property": ["Our DFT code, r²SCAN+rVV10 single point with Bader charges (8 atoms, 144 k-points): 67 s on 4 vCPUs (Intel Xeon)."]}}